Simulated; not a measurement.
{"formula": "Zr2TaIn", "space_group": "P4/mmm", "property": "electric field gradients and quadrupole couplings", "method": {"name": "r²SCAN", "program": "dft", "known_error": "In our tests on 74 crystals, 83 quadrupole couplings of various elements lay typically 10% from the measured ones, and within 25% four times in five, though small ones can be far off."}, "notes": ["The gradients are for atoms at rest. Vzz is the tensor's principal value of largest size. A coupling is the size of eQVzz/h, for the isotope's tabulated quadrupole moment Q (Stone, IAEA, INDC(NDS)-0833, 2021).", "Spin–orbit coupling is left out, which can move the gradients at and beside Ta and In. In our tests it moved some heavy elements' by next to nothing, and Bi's in Bi₂Se₃ by over half."], "caution": "Some of these results are doubtful; see the notes after them.", "structure": {"cell": {"a": 3.539, "c": 6.809}, "sites": [["Zr", "2g", 0, 0, 0.2345], ["Ta", "1c", 0.5, 0.5, 0], ["In", "1d", 0.5, 0.5, 0.5]], "relaxed_in": "r²SCAN", "starting_structure": "a calculated one from the Alexandria database"}, "values": {"sites": {"Zr": {"Vzz_1e21_V_per_m2": 1.87, "asymmetry": 0.0, "isotope": "91Zr", "quadrupole_coupling_size_MHz": 7.97, "highest_NQR_line_MHz": 2.39}, "Ta": {"Vzz_1e21_V_per_m2": 24.9, "asymmetry": 0.0, "isotope": "181Ta", "quadrupole_coupling_size_MHz": 1905, "highest_NQR_line_MHz": 408}, "In": {"Vzz_1e21_V_per_m2": -4.94, "asymmetry": 0.0, "Vzz_axis": "along c (towards a neighbouring Ta)", "isotope": "115In", "quadrupole_coupling_size_MHz": 92.2, "highest_NQR_line_MHz": 15.4}}}, "ground_state": {"method": "r²SCAN", "program": "dft", "energy_above_hull_meV_per_atom": 94, "magnetic_order": "none"}, "notes_on_the_results": {"notes": ["By Löwdin's projections, In's p orbital along the axis of Vzz holds 0.90 electrons, and the two across it 0.81 each on average. These counts move charge from anions to cations, so they compare only between sites with like neighbours, and to about 0.03 electron. In our tests an imbalance of under 0.2 electron followed the gradient poorly.", "At Zr and Ta, a coarser mesh of k-points may change the gradient by up to a quarter, or by 0.04 × 10²¹ V/m² where it is small."]}, "run_times": {"this_property": ["r²SCAN single point with electric field gradients (4 atoms, 11,638 k-points): 13 s on 16 vCPUs (AMD EPYC).", "r²SCAN single point with electric field gradients (4 atoms, 4,608 k-points): 18 s on 4 vCPUs (AMD EPYC).", "r²SCAN single point (4 atoms, 2,366 k-points): 18 s on 4 vCPUs (AMD EPYC).", "Together these used 5.9 vCPU-minutes."]}}